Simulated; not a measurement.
{"series": "Wet etching of Si(OH)₃–NHSiH₃, with 6 further water molecules", "what_changes": "the etchant", "about": "These values are gathered from the members' own records, and the series may have further members that aren't given here. A pair of members is compared in the methods that have both. The methods disagree on it if two put it in opposite orders, each by more than any stated margin, and it's otherwise too close to tell if one is within that margin. Signs are counted likewise. A percentage is null where the mean size is within the margin. Agreement between methods doesn't show that they're right.", "quantities": [{"quantity": "the free-energy barrier at 25 °C, in kJ/mol, as the largest rise from the separate reactants, their complex or an intermediate", "methods_and_checks": ["Each cluster is a free molecule, whose name gives the bond that breaks after a dash, or as atoms 1 and 2 of its SMILES, and one step's rate isn't a film's etch rate. The functionals' values are def2-TZVPD single points by PySCF 2.15.1, in SMD water unless another continuum is named, on B3LYP-D4's structures, which a learned potential proposed, and with B3LYP-D4's vibrations. Any CCSD(T) is Psi4 1.11's DLPNO, with MP2's correction to the basis limit and ωB97M-V's solvation. The separate reactants are the cluster alone, and the etchant with its waters, each at 1 mol/L but for water, which is pure. Every method's barrier is along the path whose top is the lowest found by ωB97M-V, though it may start from a minimum beside that path, and every method's highest free energy is on that same path, which needn't be the lowest by the other methods. These calculations missed their check against measurements. ωB97M-V's barriers are 13 kJ/mol (17%) off on average for molecules in water, and order 49 of 53 clearly different pairs rightly, but its differences are about as far off as the measured ones are large. Against films' etch rates it's 27 kJ/mol (30%) off for Si, Ge and their compounds, and 44 (54%) too low for metals' oxides. It orders only 24 of 35 clear pairs of films rightly, and wrongly makes nitride faster than silica in dilute HF, and Ge slower than Si in H₂O₂.", {"for": ["OH⁻", "H₃O⁺ (hydrolysis)"], "about": "Water's own path also runs in such a bath, so a barrier above water's doesn't mean that this etchant slows the step."}], "members": [{"member": "water", "note": "Associative.", "ωB97M-V": 71.1, "PBE0-D3(BJ)": 68.2, "r²SCAN-D4": 59.8, "LC-ωPBE-D3(BJ)": 70.9, "ωB97M-V in C-PCM": 78.4}, {"member": "OH⁻", "note": "Associative.", "ωB97M-V": 63.6, "PBE0-D3(BJ)": 65.3, "r²SCAN-D4": 62.1, "LC-ωPBE-D3(BJ)": 62.5, "ωB97M-V in C-PCM": 63.5}, {"member": "H₃O⁺ (hydrolysis)", "note": "Associative.", "ωB97M-V": 39.1, "PBE0-D3(BJ)": 42.9, "r²SCAN-D4": 37.2, "LC-ωPBE-D3(BJ)": 46.9, "ωB97M-V in C-PCM": 37.1}, {"member": "HF", "note": "Associative.", "ωB97M-V": 45.4, "PBE0-D3(BJ)": 52.8, "r²SCAN-D4": 41.2, "LC-ωPBE-D3(BJ)": 53.3, "ωB97M-V in C-PCM": 51.2}, {"member": "F⁻", "note": "Associative.", "ωB97M-V": 66.9, "PBE0-D3(BJ)": 57.0, "r²SCAN-D4": 48.0, "LC-ωPBE-D3(BJ)": 68.7, "ωB97M-V in C-PCM": 54.7}, {"member": "HF₂⁻", "note": "Associative.", "ωB97M-V": 54.4, "PBE0-D3(BJ)": 55.0, "r²SCAN-D4": 46.0, "LC-ωPBE-D3(BJ)": 54.7, "ωB97M-V in C-PCM": 59.6}, {"member": "H₃PO₄", "note": "Associative.", "ωB97M-V": 36.5, "PBE0-D3(BJ)": 38.4, "r²SCAN-D4": 33.6, "LC-ωPBE-D3(BJ)": 38.1, "ωB97M-V in C-PCM": 41.5}], "agreement": {"margin": 4.0, "all methods": {"on_each_member's_sign": {"agree": 7, "disagree": 0}, "on_each_pair's_order": {"agree": 12, "disagree": 3, "too_close_to_tell": 6}}, "PBE0-D3(BJ) against ωB97M-V": {"on_each_member's_sign": {"agree": 7, "disagree": 0}, "on_each_pair's_order": {"agree": 16, "disagree": 0, "too_close_to_tell": 5}, "mean_difference": 0.371, "mean_absolute_difference_as_percent_of_the_mean_size": 7.5, "mean_absolute_difference_in_changes_between_members_as_percent_of_their_mean_size": 37.5}, "r²SCAN-D4 against ωB97M-V": {"on_each_member's_sign": {"agree": 7, "disagree": 0}, "on_each_pair's_order": {"agree": 16, "disagree": 0, "too_close_to_tell": 5}, "mean_difference": -7.01, "mean_absolute_difference_as_percent_of_the_mean_size": 13.0, "mean_absolute_difference_in_changes_between_members_as_percent_of_their_mean_size": 43.1}, "LC-ωPBE-D3(BJ) against ωB97M-V": {"on_each_member's_sign": {"agree": 7, "disagree": 0}, "on_each_pair's_order": {"agree": 17, "disagree": 0, "too_close_to_tell": 4}, "mean_difference": 2.59, "mean_absolute_difference_as_percent_of_the_mean_size": 5.5, "mean_absolute_difference_in_changes_between_members_as_percent_of_their_mean_size": 25.1}, "ωB97M-V in C-PCM against ωB97M-V": {"on_each_member's_sign": {"agree": 7, "disagree": 0}, "on_each_pair's_order": {"agree": 16, "disagree": 1, "too_close_to_tell": 4}, "mean_difference": 1.29, "mean_absolute_difference_as_percent_of_the_mean_size": 10.0, "mean_absolute_difference_in_changes_between_members_as_percent_of_their_mean_size": 44.7}}}, {"quantity": "the path's highest free energy above the separate reactants at 25 °C, in kJ/mol", "methods_and_checks": ["Each cluster is a free molecule, whose name gives the bond that breaks after a dash, or as atoms 1 and 2 of its SMILES, and one step's rate isn't a film's etch rate. The functionals' values are def2-TZVPD single points by PySCF 2.15.1, in SMD water unless another continuum is named, on B3LYP-D4's structures, which a learned potential proposed, and with B3LYP-D4's vibrations. Any CCSD(T) is Psi4 1.11's DLPNO, with MP2's correction to the basis limit and ωB97M-V's solvation. The separate reactants are the cluster alone, and the etchant with its waters, each at 1 mol/L but for water, which is pure. Every method's barrier is along the path whose top is the lowest found by ωB97M-V, though it may start from a minimum beside that path, and every method's highest free energy is on that same path, which needn't be the lowest by the other methods. These calculations missed their check against measurements. ωB97M-V's barriers are 13 kJ/mol (17%) off on average for molecules in water, and order 49 of 53 clearly different pairs rightly, but its differences are about as far off as the measured ones are large. Against films' etch rates it's 27 kJ/mol (30%) off for Si, Ge and their compounds, and 44 (54%) too low for metals' oxides. It orders only 24 of 35 clear pairs of films rightly, and wrongly makes nitride faster than silica in dilute HF, and Ge slower than Si in H₂O₂.", {"for": ["OH⁻", "H₃O⁺ (hydrolysis)"], "about": "Water's own path also runs in such a bath, so a barrier above water's doesn't mean that this etchant slows the step."}], "members": [{"member": "water", "ωB97M-V": 71.1, "PBE0-D3(BJ)": 68.2, "r²SCAN-D4": 59.8, "LC-ωPBE-D3(BJ)": 70.9, "ωB97M-V in C-PCM": 78.4}, {"member": "OH⁻", "ωB97M-V": 49.2, "PBE0-D3(BJ)": 46.8, "r²SCAN-D4": 40.8, "LC-ωPBE-D3(BJ)": 53.8, "ωB97M-V in C-PCM": 43.7}, {"member": "H₃O⁺ (hydrolysis)", "ωB97M-V": 39.1, "PBE0-D3(BJ)": 42.9, "r²SCAN-D4": 37.2, "LC-ωPBE-D3(BJ)": 46.9, "ωB97M-V in C-PCM": 37.1}, {"member": "HF", "ωB97M-V": 45.4, "PBE0-D3(BJ)": 52.8, "r²SCAN-D4": 41.2, "LC-ωPBE-D3(BJ)": 53.3, "ωB97M-V in C-PCM": 51.2}, {"member": "F⁻", "ωB97M-V": 66.9, "PBE0-D3(BJ)": 57.0, "r²SCAN-D4": 48.0, "LC-ωPBE-D3(BJ)": 68.7, "ωB97M-V in C-PCM": 54.7}, {"member": "HF₂⁻", "ωB97M-V": 54.4, "PBE0-D3(BJ)": 55.0, "r²SCAN-D4": 46.0, "LC-ωPBE-D3(BJ)": 54.7, "ωB97M-V in C-PCM": 59.6}, {"member": "H₃PO₄", "ωB97M-V": 36.5, "PBE0-D3(BJ)": 38.4, "r²SCAN-D4": 33.6, "LC-ωPBE-D3(BJ)": 38.1, "ωB97M-V in C-PCM": 41.5}], "agreement": {"margin": 4.0, "all methods": {"on_each_member's_sign": {"agree": 7, "disagree": 0}, "on_each_pair's_order": {"agree": 11, "disagree": 2, "too_close_to_tell": 8}}, "PBE0-D3(BJ) against ωB97M-V": {"on_each_member's_sign": {"agree": 7, "disagree": 0}, "on_each_pair's_order": {"agree": 16, "disagree": 0, "too_close_to_tell": 5}, "mean_difference": -0.214, "mean_absolute_difference_as_percent_of_the_mean_size": 8.0, "mean_absolute_difference_in_changes_between_members_as_percent_of_their_mean_size": 41.3}, "r²SCAN-D4 against ωB97M-V": {"on_each_member's_sign": {"agree": 7, "disagree": 0}, "on_each_pair's_order": {"agree": 16, "disagree": 0, "too_close_to_tell": 5}, "mean_difference": -8.0, "mean_absolute_difference_as_percent_of_the_mean_size": 15.4, "mean_absolute_difference_in_changes_between_members_as_percent_of_their_mean_size": 42.8}, "LC-ωPBE-D3(BJ) against ωB97M-V": {"on_each_member's_sign": {"agree": 7, "disagree": 0}, "on_each_pair's_order": {"agree": 16, "disagree": 0, "too_close_to_tell": 5}, "mean_difference": 3.4, "mean_absolute_difference_as_percent_of_the_mean_size": 6.7, "mean_absolute_difference_in_changes_between_members_as_percent_of_their_mean_size": 25.1}, "ωB97M-V in C-PCM against ωB97M-V": {"on_each_member's_sign": {"agree": 7, "disagree": 0}, "on_each_pair's_order": {"agree": 16, "disagree": 1, "too_close_to_tell": 4}, "mean_difference": 0.514, "mean_absolute_difference_as_percent_of_the_mean_size": 11.9, "mean_absolute_difference_in_changes_between_members_as_percent_of_their_mean_size": 52.4}}}, {"quantity": "the free energy of the whole reaction with the neutral reagent, between separate molecules with no explicit water at 25 °C, in kJ/mol", "methods_and_checks": ["Each cluster is a free molecule, whose name gives the bond that breaks after a dash, or as atoms 1 and 2 of its SMILES, and one step's rate isn't a film's etch rate. The functionals' values are def2-TZVPD single points by PySCF 2.15.1, in SMD water unless another continuum is named, on B3LYP-D4's structures, which a learned potential proposed, and with B3LYP-D4's vibrations. Any CCSD(T) is Psi4 1.11's DLPNO, with MP2's correction to the basis limit and ωB97M-V's solvation. The separate reactants are the cluster alone, and the etchant with its waters, each at 1 mol/L but for water, which is pure.", "Against eight measured equilibria, ωB97M-V's net reactions are 28 kJ/mol (109%) too favourable for the four in which HF replaces a borate's OH, and 6 (47%) off on average for the rest.", {"for": ["HF"], "about": "Against the NBS tables (Wagman et al., J. Phys. Chem. Ref. Data 11, Suppl. 2, 1982), ωB97M-V in SMD hydrates a lone HF 14 kJ/mol (43%) too weakly, and a water 4 kJ/mol (16%) too strongly, which by itself makes the side with HF too high."}], "members": [{"member": "water", "ωB97M-V": -37.4, "PBE0-D3(BJ)": -35.2, "r²SCAN-D4": -40.4, "LC-ωPBE-D3(BJ)": -33.6, "CCSD(T)": -36.3, "ωB97M-V in C-PCM": -41.5}, {"member": "HF", "ωB97M-V": -71.6, "PBE0-D3(BJ)": -68.0, "r²SCAN-D4": -76.7, "LC-ωPBE-D3(BJ)": -66.6, "CCSD(T)": -71.5, "ωB97M-V in C-PCM": -73.3}, {"member": "H₃PO₄", "ωB97M-V": -30.0, "PBE0-D3(BJ)": -28.2, "r²SCAN-D4": -32.0, "LC-ωPBE-D3(BJ)": -28.0, "CCSD(T)": -30.6, "ωB97M-V in C-PCM": -35.9}], "agreement": {"margin": 4.0, "all methods": {"on_each_member's_sign": {"agree": 3, "disagree": 0}, "on_each_pair's_order": {"agree": 3, "disagree": 0}}, "PBE0-D3(BJ) against ωB97M-V": {"on_each_member's_sign": {"agree": 3, "disagree": 0}, "on_each_pair's_order": {"agree": 3, "disagree": 0}, "mean_difference": 2.53, "mean_absolute_difference_as_percent_of_the_mean_size": 5.5, "mean_absolute_difference_in_changes_between_members_as_percent_of_their_mean_size": 4.3}, "r²SCAN-D4 against ωB97M-V": {"on_each_member's_sign": {"agree": 3, "disagree": 0}, "on_each_pair's_order": {"agree": 3, "disagree": 0}, "mean_difference": -3.37, "mean_absolute_difference_as_percent_of_the_mean_size": 7.3, "mean_absolute_difference_in_changes_between_members_as_percent_of_their_mean_size": 7.5}, "LC-ωPBE-D3(BJ) against ωB97M-V": {"on_each_member's_sign": {"agree": 3, "disagree": 0}, "on_each_pair's_order": {"agree": 3, "disagree": 0}, "mean_difference": 3.6, "mean_absolute_difference_as_percent_of_the_mean_size": 7.8, "mean_absolute_difference_in_changes_between_members_as_percent_of_their_mean_size": 7.2}, "CCSD(T) against ωB97M-V": {"on_each_member's_sign": {"agree": 3, "disagree": 0}, "on_each_pair's_order": {"agree": 3, "disagree": 0}, "mean_difference": 0.2, "mean_absolute_difference_as_percent_of_the_mean_size": 1.3, "mean_absolute_difference_in_changes_between_members_as_percent_of_their_mean_size": 4.1}, "ωB97M-V in C-PCM against ωB97M-V": {"on_each_member's_sign": {"agree": 3, "disagree": 0}, "on_each_pair's_order": {"agree": 3, "disagree": 0}, "mean_difference": -3.9, "mean_absolute_difference_as_percent_of_the_mean_size": 8.4, "mean_absolute_difference_in_changes_between_members_as_percent_of_their_mean_size": 10.1}}}]}